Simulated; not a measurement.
{"formula": "PtAlSn", "space_group": "F-43m", "property": "orbital make-up of the electronic states", "method": {"name": "r²SCAN, with Löwdin's projections of the states", "program": "our DFT code", "known_error": "In our tests on 61 crystals, our DFT code and VASP agreed within 0.05 eV on a centre and 1 point on a share nine times in ten, but another choice of orbitals often changes a share by 10 to 60% of itself, and typically moves a centre by 0.1 eV, or by 0.3 for an early metal's d and 0.7 for a metal's p."}, "notes": ["Our DFT code projects the states on free atoms' orbitals, made orthogonal by Löwdin's method, and our own script averages over energy, so counts and shares are approximate.", "A shell's centre is the mean energy of the middle 80% of its filled states, over all its element's atoms, and its marks are the means around their 10% and 90% points. Its count includes its share of the bonds, so a formally empty shell has one too.", "Energies are from the Fermi level, and states are counted down to −12 eV, or −17 for Al 3p, Sn 5s and Sn 5p. A shell may have gaps between its marks, so its centre is a mean and needn't be a level. Weight in a distant band can pull a mark far out, and the centre too.", "Densities of states are of both spins, and are converged to about 5%, except beside narrow peaks and in dips. Those at the Fermi level are averaged over about 0.1 eV, so beside a steep edge they take in its tail.", "The rest of the states lies in shells that aren't named, such as most elements' outer s, or in no orbital, as between the atoms. Most metals' empty p shells aren't projected on, so their neighbours' counts and shares take in part of that weight.", "These states are calculated without spin–orbit coupling, which would split Pt 5d and Sn 5p.", "The remaining notes are on the crystal's structure and ground state.", "r²SCAN puts grey tin, the reference for Sn, about 0.1 eV per atom too far below white tin, the metal (against the real difference in Mehl et al., arXiv:2010.07168). So a metal's formation energy can be about 0.1 eV too high for each Sn atom, as our fit to measured intermetallics also finds, with a wide scatter. That changes its energy above the hull only where elemental Sn is a competing phase."], "values": {"filled_shells": {"Pt 5d": {"electrons_per_atom": 9.0, "centre_eV": -4.24, "lower_mark_eV": -5.9, "upper_mark_eV": -2.5}, "Al 3p": {"electrons_per_atom": 2.0, "centre_eV": -4.14, "lower_mark_eV": -9.3, "upper_mark_eV": -0.7}, "Sn 5s": {"electrons_per_atom": 1.3, "centre_eV": -8.11, "lower_mark_eV": -10.4, "upper_mark_eV": -2.4}, "Sn 5p": {"electrons_per_atom": 2.6, "centre_eV": -3.86, "lower_mark_eV": -7.2, "upper_mark_eV": -0.6}}, "states_at_the_fermi_level_per_eV_per_atom": 0.33, "mean_states_per_eV_per_atom_in_ranges_from_the_fermi_level": {"−1.5 to 0 eV": 0.4, "−0.3 to 0 eV": 0.34, "0 to 0.3 eV": 0.3, "0 to 1.5 eV": 0.19}, "shares_at_the_fermi_level_percent": {"Sn 5p": 40, "Al 3p": 27, "Pt 5d": 14, "Sn 5s": 5, "the rest": 13}, "states_at_the_fermi_level_per_eV_per_atom_of_its_element": {"Pt 5d": 0.14, "Al 3p": 0.27, "Sn 5s": 0.051, "Sn 5p": 0.4}}, "structure": {"cell": {"a": 6.167}, "sites": [["Pt", "4a", 0, 0, 0], ["Al", "4c", 0.25, 0.25, 0.25], ["Sn", "4d", 0.75, 0.75, 0.75]], "relaxed_in": "r²SCAN", "starting_structure": "a calculated one from the Alexandria database"}, "ground_state": {"method": "r²SCAN", "program": "our DFT code", "energy_above_hull_meV_per_atom": 45, "magnetic_order": "none"}, "notes_on_the_results": {"notes": ["Within 1.5 eV of the Fermi level the density of states, per eV and atom and averaged over about 0.1 eV, is highest (0.47) at the lower end of that range. Within 1.5 eV of the Fermi level it is lowest (0.11) at +1.25 eV."]}, "run_times": {"this_property": ["Our DFT code, r²SCAN single point with density of states (3 atoms, 10×10×10 k-mesh, 18×18×18 k-mesh for the density of states): 11 s on 4 vCPUs (AMD EPYC)."]}}